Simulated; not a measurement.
{"molecule": "CHF2CHF", "what": "The cross section and rate for the ionisation of 1,2,2-trifluoroethyl radical by electrons, with its polarisability, in the gas", "formula": "C2H2F3", "smiles": "F[CH]C(F)F", "about": "Each species is calculated as one molecule in vacuum, in its lowest form found. Molecules are chosen to fill series, and some have never been made.", "series": ["The ions of fluoroethyl radicals, in the gas"], "method": {"structure": "The lowest form found of the neutral, a doublet, from starts that the learned potential OrbMol-v2 proposed. It was relaxed in ωB97X-D3(BJ), in PySCF.", "cross_section": "The binary-encounter-Bethe (BEB) model of Kim and Rudd (Phys. Rev. A 50, 3954), a formula with no fitted constant, on the binding and kinetic energies of Hartree–Fock orbitals from PySCF 2.15.1. Those are in def2-TZVP. The level with the largest share (100%) of the orbital that ωB97X-D3(BJ)'s ion lacks is moved to ωB97M-V's vertical ionisation energy, as is any that lies above that, and the others keep Hartree–Fock's energies, which are often too deep. The rates depend strongly on those levels, so they're rougher than the peak. It's the total over all the ions that a collision gives, but leaves out excitation followed by autoionisation. Orbitals of like energies are listed together.", "on_G₀W₀'s_levels": "The same sum, on ωB97X-D3(BJ)'s orbitals in that basis, with their binding energies from PySCF's G₀W₀ (density-fitted, by analytic continuation), and with no level moved. Each estimates a band of the photoelectron spectrum, without spin–orbit coupling, though beyond about 20 eV a real band often breaks up into satellites. Levels that DFT puts deeper than 40 eV only keep DFT's energies, and are marked so. A level's make-up is Löwdin's, in the free atoms' orbitals. Each spin has levels of its own, which only roughly stand for the ion's multiplets.", "dipole_and_polarisability": "ωB97M-V without its VV10 term, in PySCF, with all electrons in x2c-TZVPPall and diffuse functions. The polarisability is the electronic part alone, from the dipole in small static fields."}, "checks_against_measurements": ["On 13 measured peak cross sections of main-group molecules (etchants, CO2 and halides of Si, Ga, Ge and Sn), BEB on Hartree–Fock's levels is off by a mean of 1.54 Å² (20.6%), and it misses the limits that were set beforehand (20% in values, 50% in their differences, and 85% of those with the right sign). Its mean signed error is -9.8%, and its largest is 3.71 Å². Its differences between related molecules are 38% off, and 10 of the 11 that are clearly not zero have the right sign. On those 13, BEB on G₀W₀'s levels is off by 22.7%, and misses the limits too. On 7 more (alcohols, oxides of nitrogen and C2H2), which are too few to judge, the two are off by 12.5% and 20.6%, or 16.1% and 19.5% with a rough value for SiMe4.", "The rates, and the cross sections away from the peak, aren't checked.", "On 240 measured photoelectron bands up to 20 eV, of 50 small closed-shell molecules with no metal (matched in order), G₀W₀ is off by a mean of 0.24 eV (1.6%) and at most 1.0 eV, which passes the limit of 3% that was set beforehand. On 58 measured first bands of closed shells, many with heavy atoms, G₀W₀ is off by a mean of 0.15 eV (1.3%) and at most 0.5 eV, which passes the limit of 3% that was set beforehand. Radicals' aren't checked.", "On 16 measured polarisabilities (of hydrides, halides, three metallocenes and OsO4), ωB97M-V is off by a mean of 0.31 Å³ (3.6%), which passes the limit of 6% that was set beforehand, as do its trends. It had no case like this one, so this counts as unchecked."], "vertical_ionisation_energy_eV": {"ωB97M-V": 9.83, "PBE0-D3(BJ)": 10.02, "r²SCAN-D4": 9.98, "B2GP-PLYP-D3(BJ)": 9.94, "CCSD(T)": 9.91}, "Hartree–Fock_orbitals_[binding_eV,kinetic_eV,electrons]": [[11.5, 52.6, 1, "moved to the ionisation energy"], [14.8, 60.9, 2], [16.8, 74.0, 2], [17.4, 91.8, 2], [18.0, 73.4, 1], [18.4, 83.3, 4], [20.0, 74.3, 3], [20.8, 74.5, 1], [21.2, 70.4, 2], [21.6, 62.0, 3], [24.1, 62.6, 1], [24.8, 62.7, 1], [28.1, 59.1, 1], [29.1, 57.2, 1], [43.7, 105.5, 2], [45.2, 97.9, 4], [309.8, 436.1, 4], [716.3, 1013.4, 6]], "BEB_cross_section_Å²": {"10 eV": 0.00821, "12 eV": 0.111, "15 eV": 0.263, "20 eV": 0.82, "30 eV": 2.73, "50 eV": 5.05, "70 eV": 6.05, "100 eV": 6.51, "200 eV": 5.96, "500 eV": 3.92, "1000 eV": 2.49}, "its_peak": {"eV": 112, "Å²": 6.54}, "BEB_rate_coefficient_for_Maxwellian_electrons_m³_per_s": {"kT = 2 eV": {"value": 5.4e-17, "with_the_methods'_highest_and_lowest_ionisation_energies": [4.8e-17, 5.4e-17]}, "kT = 3 eV": {"value": 4.7e-16, "with_the_methods'_highest_and_lowest_ionisation_energies": [4.4e-16, 4.7e-16]}, "kT = 5 eV": {"value": 3.7e-15, "with_the_methods'_highest_and_lowest_ionisation_energies": [3.6e-15, 3.7e-15]}, "kT = 10 eV": {"value": 2.7e-14, "with_the_methods'_highest_and_lowest_ionisation_energies": [2.7e-14, 2.7e-14]}}, "on_G₀W₀'s_levels": {"G₀W₀_levels_[binding_eV,kinetic_eV,electrons,make-up]": [[10.0, 55.7, 1, "71% C 2p, 23% F 2p"], [13.5, 69.7, 2, "55% F 2p, 24% C 2p"], [15.2, 82.1, 2, "82% F 2p"], [15.3, 91.2, 2, "96% F 2p"], [16.0, 85.6, 3, "94% F 2p"], [16.4, 82.2, 1, "88% F 2p"], [16.7, 78.7, 1, "88% F 2p"], [17.7, 78.9, 1, "85% F 2p"], [18.3, 63.2, 2, "57% F 2p, 24% C 2p"], [19.2, 74.1, 2, "71% F 2p"], [19.4, 65.3, 2, "58% F 2p, 36% C 2p"], [19.9, 58.1, 2, "50% F 2p, 32% C 2p"], [22.3, 63.1, 2, "40% F 2p, 21% C 2s"], [25.2, 60.9, 1, "41% C 2s"], [25.7, 60.0, 1, "43% C 2s"], [37.7, 106.0, 2, "84% F 2s"], [39.3, 97.1, 4, "75% F 2s"], [283.5, 435.7, 4, "99% C 1s", "DFT's"], [674.6, 1012.8, 6, "100% F 1s", "DFT's"]], "BEB_cross_section_Å²": {"10 eV": 0.000216, "12 eV": 0.094, "15 eV": 0.289, "20 eV": 1.21, "30 eV": 3.53, "50 eV": 6.09, "70 eV": 7.14, "100 eV": 7.57, "200 eV": 6.82, "500 eV": 4.44, "1000 eV": 2.81}, "its_peak": {"eV": 106, "Å²": 7.58}, "BEB_rate_coefficient_for_Maxwellian_electrons_m³_per_s": {"kT = 2 eV": 5.7e-17, "kT = 3 eV": 5.7e-16, "kT = 5 eV": 4.9e-15, "kT = 10 eV": 3.4e-14}, "agreement": "Its first level, at 9.99 eV, is 2% above ωB97M-V's vertical ionisation energy. Its peak is 16% above that on Hartree–Fock's levels, and its rate at kT = 3 eV is 22% above theirs."}, "in_ωB97M-V": {"dipole_moment_D": 1.08, "mean_polarisability_Å³": 4.4}, "atoms_in_ωB97X-D3(BJ)_Å": "F 0.000 0.000 0.000; C -0.899 0.040 -0.984; C -2.315 -0.053 -0.552; F -2.776 1.156 -0.088; F -3.081 -0.382 -1.627; H -0.583 0.540 -1.893; H -2.467 -0.787 0.245", "run_times": ["ωB97X-D3(BJ) relaxations of a neutral species, with its vibrations, and its single points in four functionals and with spin–orbit coupling, and its ions at that structure, its Hartree–Fock orbitals and its dipole in small fields, in PySCF (7 atoms): 451 s on 4 vCPUs (AMD EPYC).", "ωB97X-D3(BJ) single points of a neutral and its cation, with the neutral's Hartree–Fock orbitals and G0W0 levels, in PySCF (7 atoms): 26 s on 4 vCPUs (AMD EPYC)."]}